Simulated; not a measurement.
{"material": "amorphous Ta₇₂Hf₂₂Zr₆ oxide", "family": "optical oxide films and glasses", "design": {"base": "Ta", "second": "Hf", "second_percent": 22, "third": "Zr", "third_percent": 6, "fourth": null, "fourth_percent": 0}, "nominal_atomic_percent": {"Hf": 6.55, "O": 70.24, "Ta": 21.43, "Zr": 1.79}, "method": "One cell of this glass, which learned potentials quenched from the melt and DFT then relaxed. One cell's values scatter about the glass's. Springs kept the hot anions from pairing. So fast a quench leaves more disorder than a real glass has, and the composition may really crystallise or unmix. VASP then calculated the cells in r²SCAN+rVV10 at one k-point, without spin. A cell counts as relaxed if no force is over 0.15 eV/Å. A learned potential proposes how the ions follow a strain or a field, and directions in which it slides are pinned. That can leave one cell's modulus a fifth too high. The moduli are Voigt's averages, an upper bound. Neighbours are counted within 1.32 times the cation's usual distance to its three nearest anions, and their means are over the cations. The mean bond length averages each kind of bond's median. The formation energy is from the elements' crystals and molecules, whose runs had their own cutoff and k-meshes, with no correction. The electrons' responses are plain r²SCAN's. The spectrum is of independent electrons on a finer mesh, with the empty bands raised by HSE06's shift. Tauc's line is fitted where α is 30,000 to 200,000 per cm, and no gap is given where it ends well below the cells' lowest transitions. The index is at 633 nm, from ε∞ in a finite field, with that spectrum's dispersion.", "check_against_measurements": {"summary": "Against measurements on dense films and bulk glasses of oxides and oxynitrides, this method's mean error, and its root-mean-square error in a change, were: density 1% low and 5% (45 cases); Young's modulus 18% low and 21% (29 cases); index 1% high and 3% (34 cases); dielectric constant κ 3% low and 37% (76 cases); Tauc gap 13% low and 23% (31 cases, and 1 with no value). Over amorphous materials of all sorts, they were 1% high and 2% for 50 bond lengths, and 1% high and 13% for 53 coordination numbers. No formation energy or thermal conductivity was compared.", "properties": {"density": {"bar": "met", "least_change_taken_as_resolved": "12%"}, "Young's modulus": {"bar": "missed, with an error in a change of 21% (23% among films), against a bar of 11% and 64% for predicting no change", "least_change_taken_as_resolved": "26%"}, "refractive index": {"bar": "missed, with an error in a change of 4.1% among films, against a bar of 3.5% and 19% for predicting no change", "least_change_taken_as_resolved": "7%"}, "dielectric constant κ": {"bar": "missed, with an error in a change of 37% (45% among films), against a bar of 15% and 90% for predicting no change", "least_change_taken_as_resolved": "57%"}, "Tauc gap": {"bar": "missed, with an error in a change of 23%, against a bar of 9% and 39% for predicting no change", "least_change_taken_as_resolved": "26%"}, "mean bond length": {"bar": "missed, with an error in a change of 2.7% among films, against a bar of 2% and 22% for predicting no change", "least_change_taken_as_resolved": "4%"}, "mean coordination number": {"bar": "missed, with an error in a change of 13% (15% among films), against a bar of 10% and 69% for predicting no change", "least_change_taken_as_resolved": "17%"}}}, "atoms_in_the_cell": {"Hf": 7, "O": 71, "Ta": 22, "Zr": 1}, "density_g_per_cm3": 7.704, "youngs_modulus_gpa": 98.529, "mean_coordination": 5.667, "mean_bond_length_angstrom": 1.992, "formation_energy_ev_per_atom": -3.186, "static_dielectric_constant": 15.231, "refractive_index": 2.073, "tauc_gap_ev": 4.975, "bulk_modulus_gpa": 78.872, "shear_modulus_gpa": 38.136, "electronic_dielectric_constant": 4.14, "hse06_gap_between_levels_at_gamma_ev": 4.826, "failures": [], "structure_from_the_learned_potential": {"cubic_cell_side_angstrom": 11.223, "positions_angstrom": {"Hf": [[0.912, 1.899, 6.812], [3.326, 5.571, 10.355], [9.83, 7.506, 9.407], [10.733, 5.153, 1.126], [8.466, 10.74, 0.753], [4.04, 3.04, 7.584], [5.463, 10.619, 10.115]], "O": [[2.144, 1.017, 5.347], [10.036, 5.367, 5.25], [1.267, 8.824, 2.979], [3.499, 10.435, 3.35], [9.792, 0.336, 3.801], [5.491, 10.013, 5.358], [1.12, 0.27, 2.779], [6.92, 3.324, 3.107], [4.076, 4.515, 3.714], [0.625, 4.675, 2.863], [10.459, 6.172, 7.857], [9.478, 6.23, 11.021], [7.962, 7.024, 8.3], [3.865, 4.226, 0.809], [4.342, 1.162, 10.141], [4.586, 1.464, 3.878], [9.185, 7.898, 6.054], [0.328, 2.787, 4.885], [9.148, 8.806, 10.836], [7.179, 6.706, 0.979], [6.359, 2.87, 9.163], [9.417, 3.851, 2.302], [1.949, 6.247, 6.652], [9.102, 6.165, 2.419], [5.085, 8.171, 2.88], [1.097, 10.478, 10.027], [7.255, 0.093, 10.585], [9.324, 2.321, 9.599], [4.372, 6.848, 0.457], [4.948, 4.39, 6.381], [3.117, 7.229, 9.115], [10.961, 3.481, 7.419], [8.33, 4.458, 7.595], [2.399, 2.703, 2.736], [2.667, 6.448, 2.935], [4.964, 7.857, 7.457], [7.859, 1.498, 7.1], [3.846, 3.749, 9.461], [2.422, 8.531, 0.391], [10.431, 0.572, 6.455], [7.073, 0.946, 4.726], [2.208, 3.622, 6.941], [0.476, 7.628, 9.946], [6.849, 4.063, 0.526], [2.836, 8.916, 5.545], [9.859, 9.411, 2.118], [6.38, 5.724, 3.266], [5.313, 1.811, 1.311], [11.054, 7.233, 1.444], [2.758, 1.349, 7.881], [1.713, 1.634, 11.059], [5.382, 5.742, 9.495], [1.537, 5.015, 9.326], [5.138, 1.516, 6.782], [6.114, 10.493, 8.133], [10.141, 0.616, 0.412], [8.225, 10.466, 6.107], [4.375, 7.034, 5.183], [0.552, 1.381, 8.837], [11.138, 9.581, 5.099], [3.487, 10.133, 9.487], [6.13, 8.469, 10.139], [10.081, 9.229, 8.267], [7.49, 9.011, 1.542], [7.564, 0.553, 2.146], [1.772, 8.872, 7.775], [5.046, 9.814, 0.681], [1.737, 5.605, 0.729], [11.017, 3.582, 11.209], [7.094, 5.972, 5.733], [8.953, 2.933, 4.855]], "Ta": [[1.909, 8.808, 9.746], [0.824, 4.983, 7.675], [2.748, 4.534, 2.361], [6.247, 1.627, 2.937], [11.029, 1.844, 10.568], [2.729, 1.032, 3.64], [5.633, 8.074, 1.069], [9.846, 9.617, 6.502], [8.757, 6.079, 6.532], [3.025, 7.716, 7.019], [6.107, 7.229, 8.777], [8.959, 1.125, 5.242], [8.936, 7.724, 1.224], [5.3, 5.479, 4.871], [6.292, 0.128, 6.523], [10.436, 3.956, 4.066], [8.031, 2.825, 8.407], [2.448, 0.631, 9.621], [11.144, 10.167, 3.294], [4.267, 9.086, 4.327], [7.544, 4.883, 2.054], [1.672, 7.495, 1.733]], "Zr": [[5.237, 2.997, 10.966]]}}, "structure_relaxed_by_dft": {"cubic_cell_side_angstrom": 11.165, "positions_angstrom": {"Hf": [[0.933, 1.891, 6.77], [3.276, 5.531, 10.292], [9.774, 7.479, 9.375], [10.702, 5.135, 1.098], [8.425, 10.665, 0.742], [4.073, 2.99, 7.564], [5.443, 10.548, 10.046]], "O": [[2.086, 0.962, 5.285], [10.006, 5.358, 5.254], [1.272, 8.775, 2.981], [3.51, 10.391, 3.259], [9.769, 0.378, 3.787], [5.467, 9.956, 5.3], [1.118, 0.258, 2.687], [6.874, 3.275, 3.065], [4.059, 4.484, 3.714], [0.629, 4.688, 2.856], [10.409, 6.155, 7.837], [9.413, 6.175, 10.974], [7.936, 7.003, 8.283], [3.871, 4.233, 0.809], [4.354, 1.156, 10.026], [4.543, 1.473, 3.91], [9.176, 7.898, 6.045], [0.289, 2.762, 4.852], [9.106, 8.774, 10.813], [7.128, 6.639, 1.0], [6.282, 2.864, 9.053], [9.375, 3.81, 2.252], [1.909, 6.201, 6.562], [9.073, 6.116, 2.453], [5.072, 8.082, 2.875], [1.053, 10.443, 9.927], [7.219, 0.116, 10.522], [9.282, 2.296, 9.599], [4.277, 6.845, 0.452], [4.943, 4.357, 6.37], [3.086, 7.199, 9.053], [10.875, 3.443, 7.368], [8.296, 4.45, 7.561], [2.366, 2.703, 2.708], [2.681, 6.444, 2.911], [4.918, 7.829, 7.413], [7.852, 1.497, 7.075], [3.786, 3.713, 9.427], [2.391, 8.599, 0.39], [10.391, 0.573, 6.454], [7.058, 0.961, 4.706], [2.215, 3.591, 6.913], [0.477, 7.552, 9.941], [6.854, 4.0, 0.484], [2.798, 8.921, 5.515], [9.772, 9.332, 2.164], [6.379, 5.664, 3.284], [5.241, 1.772, 1.297], [10.993, 7.216, 1.436], [2.772, 1.317, 7.791], [1.746, 1.599, 11.028], [5.341, 5.699, 9.459], [1.502, 4.991, 9.269], [5.152, 1.471, 6.758], [6.134, 10.357, 8.087], [10.111, 0.583, 0.472], [8.21, 10.42, 6.066], [4.297, 7.0, 5.167], [0.585, 1.414, 8.794], [11.132, 9.557, 5.091], [3.468, 10.069, 9.407], [6.089, 8.403, 10.104], [10.031, 9.208, 8.279], [7.425, 8.956, 1.531], [7.495, 0.486, 2.152], [1.685, 8.808, 7.708], [5.0, 9.782, 0.685], [1.714, 5.587, 0.718], [11.015, 3.542, 0.004], [7.036, 6.013, 5.745], [8.847, 2.987, 4.808]], "Ta": [[1.877, 8.766, 9.676], [0.81, 4.946, 7.606], [2.741, 4.534, 2.357], [6.188, 1.582, 2.924], [10.992, 1.805, 10.543], [2.701, 1.024, 3.585], [5.588, 8.036, 1.059], [9.856, 9.629, 6.51], [8.726, 6.098, 6.518], [2.983, 7.671, 6.956], [6.066, 7.181, 8.72], [8.928, 1.178, 5.223], [8.884, 7.67, 1.255], [5.28, 5.462, 4.866], [6.306, 0.079, 6.482], [10.366, 3.964, 4.033], [8.004, 2.824, 8.383], [2.447, 0.632, 9.549], [11.089, 10.125, 3.282], [4.22, 9.034, 4.284], [7.519, 4.828, 2.025], [1.68, 7.486, 1.697]], "Zr": [[5.21, 2.977, 10.901]]}}, "run_times": ["melt and quench on the learned potential PET-MAD-S 1.6 (with VASP's single points, to correct its pressure), 6 runs (101 to 104 atoms): 6,402 to 12,570 s each on 4 vCPUs (AMD EPYC, Intel Xeon).", "r²SCAN+rVV10 relaxation in VASP, 6 runs (101 to 104 atoms): 387 to 5,026 s each on 16 vCPUs (AMD EPYC, Intel Xeon).", "r²SCAN response to a field in VASP, 4 runs (101 to 104 atoms): 1,949 to 3,487 s each on 16 vCPUs (AMD EPYC).", "r²SCAN+rVV10 force constants in VASP, 4 runs (101 to 104 atoms): 601 to 921 s each on 16 vCPUs (AMD EPYC, Intel Xeon).", "r²SCAN+rVV10 elastic constants in VASP, 6 runs (101 to 104 atoms): 1,292 to 1,478 s each on 16 vCPUs (AMD EPYC, Intel Xeon).", "HSE06 levels in VASP, 4 runs (101 to 104 atoms): 314 to 1,275 s each on 16 vCPUs (AMD EPYC, Intel Xeon).", "r²SCAN optical spectrum in VASP, 4 runs (101 to 104 atoms): 745 to 1,023 s each on 16 vCPUs (AMD EPYC)."]}